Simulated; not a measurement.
{"formula": "C20H12O5W", "space_group": "P-1", "property": "electric field gradients and quadrupole couplings", "method": {"name": "r²SCAN+rVV10", "program": "dft", "known_error": "In our tests on 74 crystals, 83 quadrupole couplings of various elements lay typically 10% from the measured ones, and within 25% four times in five, though small ones can be far off."}, "notes": ["The gradients are for atoms at rest. Vzz is the tensor's principal value of largest size. A coupling is the size of eQVzz/h, for the isotope's tabulated quadrupole moment Q (Stone, IAEA, INDC(NDS)-0833, 2021). A site's number counts its element's sites in the structure's order.", "Spin–orbit coupling is left out, which can move the gradients at and beside W. In our tests it moved some heavy elements' by next to nothing, and Bi's in Bi₂Se₃ by over half.", "We haven't compared a gradient at W with measurement, so the known error doesn't cover it.", "Our tests had no ²H. Where water or a CH₃, NH₃ or NH₄ group turns, a measured coupling is an average, and can be far smaller."], "caution": "Some of these results are doubtful; see the notes after them.", "structure": {"cell": {"a": 8.777, "b": 9.229, "c": 10.805, "alpha": 93.07, "beta": 94.59, "gamma": 106.01}, "sites": [["W", "2i", 0.1334, 0.2802, 0.2491], ["H", "2i", 0.041, 0.1858, 0.6582], ["H", "2i", 0.0844, 0.807, 0.4781], ["H", "2i", 0.0821, 0.1176, 0.5094], ["H", "2i", 0.1458, 0.5608, -0.0014], ["H", "2i", 0.2515, 0.6088, 0.6408], ["H", "2i", 0.2516, 0.7916, 0.1421], ["H", "2i", 0.3006, 0.1215, 0.0128], ["H", "2i", 0.3177, 0.4849, 0.8529], ["H", "2i", 0.3827, 0.0699, 0.5223], ["H", "2i", 0.4106, 0.2489, 0.7068], ["H", "2i", 0.4487, 0.8598, 0.6503], ["H", "2i", 0.4711, 0.05, 0.8643], ["C", "2i", 0.037, 0.2005, 0.5591], ["C", "2i", 0.0482, 0.4629, 0.228], ["C", "2i", 0.0673, 0.2177, 0.0658], ["C", "2i", 0.0791, 0.8528, 0.7245], ["C", "2i", 0.1929, 0.3873, 0.441], ["C", "2i", 0.2082, 0.0939, 0.2778], ["C", "2i", 0.267, 0.6303, 0.9962], ["C", "2i", 0.3041, 0.5393, 0.4593], ["C", "2i", 0.324, 0.6403, 0.5647], ["C", "2i", 0.3264, 0.7601, 0.0769], ["C", "2i", 0.3626, 0.5874, 0.9142], ["C", "2i", 0.3789, 0.468, 0.2625], ["C", "2i", 0.3874, 0.3762, 0.1757], ["C", "2i", 0.4015, 0.5797, 0.3616], ["C", "2i", 0.421, 0.1921, 0.0095], ["C", "2i", 0.4352, 0.7804, 0.5699], ["C", "2i", 0.4792, 0.3238, 0.0894], ["C", "2i", 0.4697, 0.1798, 0.5278], ["C", "2i", 0.485, 0.279, 0.6317], ["C", "2i", 0.4821, 0.8484, 0.0736], ["O", "2i", 0.0006, 0.5666, 0.2205], ["O", "2i", 0.0246, 0.1831, 0.962], ["O", "2i", 0.1382, 0.349, 0.5479], ["O", "2i", 0.2015, 0.9387, 0.7151], ["O", "2i", 0.2416, 0.9836, 0.2945]], "relaxed_in": "r²SCAN+rVV10", "starting_structure": "a measured one from the Crystallography Open Database"}, "values": {"sites": {"W": {"Vzz_1e21_V_per_m2": 19.0, "asymmetry": 0.42}, "H1": {"Vzz_1e21_V_per_m2": 2.77, "asymmetry": 0.1, "isotope": "2H", "quadrupole_coupling_size_MHz": 0.191, "highest_NQR_line_MHz": 0.148}, "H2": {"Vzz_1e21_V_per_m2": 2.71, "asymmetry": 0.09, "isotope": "2H", "quadrupole_coupling_size_MHz": 0.188, "highest_NQR_line_MHz": 0.145}, "H3": {"Vzz_1e21_V_per_m2": 2.76, "asymmetry": 0.1, "isotope": "2H", "quadrupole_coupling_size_MHz": 0.191, "highest_NQR_line_MHz": 0.148}, "H4": {"Vzz_1e21_V_per_m2": 2.94, "asymmetry": 0.05, "isotope": "2H", "quadrupole_coupling_size_MHz": 0.203, "highest_NQR_line_MHz": 0.155}, "H5": {"Vzz_1e21_V_per_m2": 2.87, "asymmetry": 0.04, "isotope": "2H", "quadrupole_coupling_size_MHz": 0.198, "highest_NQR_line_MHz": 0.151}, "H6": {"Vzz_1e21_V_per_m2": 2.88, "asymmetry": 0.05, "isotope": "2H", "quadrupole_coupling_size_MHz": 0.199, "highest_NQR_line_MHz": 0.152}, "H7": {"Vzz_1e21_V_per_m2": 2.9, "asymmetry": 0.06, "isotope": "2H", "quadrupole_coupling_size_MHz": 0.2, "highest_NQR_line_MHz": 0.153}, "H8": {"Vzz_1e21_V_per_m2": 2.87, "asymmetry": 0.06, "isotope": "2H", "quadrupole_coupling_size_MHz": 0.199, "highest_NQR_line_MHz": 0.152}, "H9": {"Vzz_1e21_V_per_m2": 2.86, "asymmetry": 0.04, "isotope": "2H", "quadrupole_coupling_size_MHz": 0.198, "highest_NQR_line_MHz": 0.15}, "H10": {"Vzz_1e21_V_per_m2": 2.88, "asymmetry": 0.06, "isotope": "2H", "quadrupole_coupling_size_MHz": 0.199, "highest_NQR_line_MHz": 0.152}, "H11": {"Vzz_1e21_V_per_m2": 2.88, "asymmetry": 0.05, "isotope": "2H", "quadrupole_coupling_size_MHz": 0.199, "highest_NQR_line_MHz": 0.152}, "H12": {"Vzz_1e21_V_per_m2": 2.89, "asymmetry": 0.06, "isotope": "2H", "quadrupole_coupling_size_MHz": 0.199, "highest_NQR_line_MHz": 0.152}, "C1": {"Vzz_1e21_V_per_m2": 5.0, "asymmetry": 0.08}, "C2": {"Vzz_1e21_V_per_m2": -6.83, "asymmetry": 0.05}, "C3": {"Vzz_1e21_V_per_m2": -6.55, "asymmetry": 0.08}, "C4": {"Vzz_1e21_V_per_m2": -6.12, "asymmetry": 0.18}, "C5": {"Vzz_1e21_V_per_m2": -5.99, "asymmetry": 0.88}, "C6": {"Vzz_1e21_V_per_m2": -6.7, "asymmetry": 0.03}, "C7": {"Vzz_1e21_V_per_m2": 2.99, "asymmetry": 0.18}, "C8": {"Vzz_1e21_V_per_m2": 2.35, "asymmetry": 0.29}, "C9": {"Vzz_1e21_V_per_m2": 3.3, "asymmetry": 0.11}, "C10": {"Vzz_1e21_V_per_m2": 3.32, "asymmetry": 0.02}, "C11": {"Vzz_1e21_V_per_m2": 2.82, "asymmetry": 0.28}, "C12": {"Vzz_1e21_V_per_m2": -2.77, "asymmetry": 0.48}, "C13": {"Vzz_1e21_V_per_m2": -2.62, "asymmetry": 0.03}, "C14": {"Vzz_1e21_V_per_m2": 2.39, "asymmetry": 0.82}, "C15": {"Vzz_1e21_V_per_m2": 2.9, "asymmetry": 0.22}, "C16": {"Vzz_1e21_V_per_m2": 3.12, "asymmetry": 0.05}, "C17": {"Vzz_1e21_V_per_m2": -2.07, "asymmetry": 0.87}, "C18": {"Vzz_1e21_V_per_m2": 3.42, "asymmetry": 0.06}, "C19": {"Vzz_1e21_V_per_m2": 2.86, "asymmetry": 0.23}, "C20": {"Vzz_1e21_V_per_m2": 3.09, "asymmetry": 0.09}, "O1": {"Vzz_1e21_V_per_m2": -1.71, "asymmetry": 0.23, "Vzz_axis": "towards a neighbouring C", "isotope": "17O", "quadrupole_coupling_size_MHz": 1.06, "highest_NQR_line_MHz": 0.314}, "O2": {"Vzz_1e21_V_per_m2": 1.48, "asymmetry": 0.41, "Vzz_axis": "at 88° to its shortest bond (to C)", "isotope": "17O", "quadrupole_coupling_size_MHz": 0.918, "highest_NQR_line_MHz": 0.267}, "O3": {"Vzz_1e21_V_per_m2": 14.5, "asymmetry": 0.1, "Vzz_axis": "at 32° to its shortest bond (to C)", "isotope": "17O", "quadrupole_coupling_size_MHz": 8.99, "highest_NQR_line_MHz": 2.69}, "O4": {"Vzz_1e21_V_per_m2": -1.61, "asymmetry": 0.62, "Vzz_axis": "at 89° to its shortest bond (to C)", "isotope": "17O", "quadrupole_coupling_size_MHz": 0.997, "highest_NQR_line_MHz": 0.281}, "O5": {"Vzz_1e21_V_per_m2": -1.16, "asymmetry": 0.17, "Vzz_axis": "towards a neighbouring C", "isotope": "17O", "quadrupole_coupling_size_MHz": 0.721, "highest_NQR_line_MHz": 0.215}}}, "ground_state": {"method": "r²SCAN+rVV10", "program": "dft", "energy_above_hull_meV_per_atom": 365, "magnetic_order": "none"}, "notes_on_the_results": {"notes": ["By Löwdin's projections, O1's p orbital along the axis of Vzz holds 1.57 electrons, and the two across it 1.49 each on average; O3's p orbital along the axis of Vzz holds 1.28 electrons, and the two across it 1.68 each on average; O4's p orbital along the axis of Vzz holds 1.55 electrons, and the two across it 1.53 each on average. These counts move charge from anions to cations, so they compare only between sites with like neighbours, and to about 0.03 electron. In our tests such counts followed large changes of a gradient, but not always those of about 10%.", "Where the asymmetry is near 1, Vzz's sign and axis say little.", "The remaining notes are on the crystal's structure and ground state.", "Its volume ends 7% smaller than in the measured structure from which it began. The calculation leaves out thermal and zero-point expansion.", "In our tests on crystals of molecules, so narrow a gap in r²SCAN+rVV10 was typically 25 to 40% narrower than HSE06's."]}, "run_times": {"this_property": ["r²SCAN+rVV10 single point with electric field gradients (76 atoms, 48 k-points): 65 s on 16 vCPUs (Intel Xeon).", "r²SCAN+rVV10 single point (76 atoms, 48 k-points): 96 s on 16 vCPUs (Intel Xeon).", "Together these used 43 vCPU-minutes."]}}